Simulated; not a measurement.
{"material": "amorphous Mo₇₉Ge₂₁", "nominal_atomic_percent": {"Ge": 21, "Mo": 79}, "how_its_cells_were_made": "The learned potential PET-MAD-S 1.6 cooled 6 melts of about 100 atoms (starting temperature 2000 to 2300 K) at 16 to 18 K/ps, with its pressure corrected to DFT's, to 45% of their starting temperature, and then to 300 K in a few ps. VASP, in r²SCAN at one k-point, without spin, then relaxed each glass's atoms and volume at 0 K. So fast a quench leaves more disorder than a real glass has, and the composition may really crystallise or unmix.", "cell": "Number 4 of 6. One cell's values scatter about the glass's.", "atoms_in_the_cell": {"Ge": 21, "Mo": 79}, "structure": {"method": "A learned potential's quench, relaxed in r²SCAN by VASP.", "cubic_cell_side_angstrom": 11.649, "positions_angstrom": {"Ge": [[9.88, 0.39, 9.58], [0.91, 5.22, 3.46], [10.21, 8.45, 6.29], [5.62, 9.84, 5.31], [6.82, 3.39, 0.76], [5.29, 0.38, 0.84], [3.93, 9.01, 1.63], [1.19, 2.12, 3.7], [1.32, 11.13, 7.91], [4.6, 6.1, 5.19], [4.74, 5.32, 10.76], [2.2, 1.73, 11.08], [10.0, 2.84, 1.27], [8.63, 4.6, 8.76], [1.74, 4.86, 7.87], [10.23, 7.95, 2.92], [1.68, 7.49, 7.65], [3.86, 3.36, 9.0], [7.97, 2.1, 4.18], [5.13, 8.25, 9.18], [1.04, 8.85, 11.21]], "Mo": [[8.66, 2.49, 10.44], [7.79, 9.06, 8.88], [0.53, 3.75, 5.87], [4.49, 2.69, 11.43], [1.21, 6.42, 0.89], [6.19, 4.89, 7.25], [5.51, 2.28, 2.82], [3.29, 4.06, 3.82], [3.36, 11.24, 6.27], [0.84, 6.56, 9.83], [6.19, 0.7, 5.56], [3.9, 6.18, 8.33], [1.83, 2.05, 7.93], [1.94, 4.31, 10.49], [10.34, 0.66, 3.24], [0.03, 9.94, 1.69], [0.65, 11.34, 10.38], [6.45, 3.66, 9.77], [10.69, 4.82, 11.17], [3.46, 0.2, 9.36], [6.5, 9.81, 1.77], [3.51, 4.5, 1.26], [10.41, 7.52, 0.34], [11.16, 4.2, 8.7], [11.47, 8.83, 8.71], [11.46, 2.33, 10.59], [7.78, 8.26, 11.33], [9.07, 9.91, 1.73], [10.53, 10.17, 4.41], [2.73, 9.27, 9.14], [1.06, 9.38, 5.99], [10.01, 9.65, 10.6], [9.64, 6.91, 9.54], [5.68, 5.22, 2.73], [7.96, 6.99, 2.14], [5.91, 3.52, 5.09], [8.01, 9.99, 6.41], [10.42, 5.37, 2.01], [7.72, 11.14, 3.81], [7.49, 2.48, 7.51], [8.11, 4.26, 2.94], [3.26, 6.69, 2.72], [7.28, 5.92, 4.82], [5.66, 7.17, 0.77], [0.44, 0.81, 5.82], [4.98, 1.76, 7.44], [9.01, 4.11, 6.03], [3.8, 8.46, 6.71], [8.51, 6.79, 7.11], [5.62, 7.97, 3.51], [1.05, 3.65, 1.36], [5.4, 10.51, 7.89], [7.59, 11.11, 11.11], [10.41, 10.78, 7.43], [4.58, 11.23, 3.35], [5.2, 9.97, 10.96], [6.82, 6.4, 9.48], [3.43, 1.72, 5.02], [2.04, 6.36, 5.43], [10.32, 2.09, 7.67], [0.67, 0.89, 1.36], [1.58, 11.08, 3.68], [3.23, 7.31, 11.25], [9.28, 0.77, 5.84], [10.03, 0.34, 0.45], [5.92, 1.06, 9.88], [8.06, 8.48, 4.35], [7.81, 1.09, 1.65], [10.21, 5.96, 4.62], [3.18, 9.12, 4.25], [10.53, 3.24, 4.0], [0.98, 8.02, 3.63], [6.2, 7.66, 6.77], [8.15, 5.46, 0.08], [3.14, 1.55, 2.07], [3.6, 3.98, 6.45], [11.15, 6.2, 7.06], [2.73, 10.87, 0.36], [7.71, 0.11, 8.26]]}}, "density": {"method": "The volume that VASP's r²SCAN gave after the learned potential's quench.", "known_error": "Against 31 measured amorphous metals it was 3% high on average, and its root-mean-square error in a change was 9%.", "g_per_cm3": 9.56}, "resistivity": {"method": "Calculated by the Kubo–Greenwood formula, in r²SCAN without spin, by our plane-wave PAW DFT code, at 500 eV on a shifted 3×3×3 mesh. The formula's delta function is broadened to a half-width of 0.1 eV at 1/e of its height. The conductivity is averaged over the axes. The structure is VASP's relaxed one, with no thermal motion, so the temperature enters only by the Fermi function. Spin–orbit coupling, localisation beyond the cell, and a real sample's impurities, voids and surfaces are left out.", "known_error": "It narrowly missed our bar on 93 measured amorphous metals with under 40% of Mn, Fe and Co. It was about 10% low on average, and the root-mean-square error of the logarithm was 26% (32% among films), against 53% for one constant. By a split made afterwards, the 71 that are based on transition metals give 21% against 28%, with 83% of clearly different pairs in the right order, where our bar is 85%. All ten that measure over 300 µΩ cm came out at 0.4 to 0.7 of that. Only one of the 93 held nitrogen, and none was a boride or phosphide of an early transition metal.", "cautions": ["Some of these results are doubtful; see the notes after them."], "at_300_k_microohm_cm": 150.0, "at_other_broadenings_microohm_cm": {"0.05 eV": 160.0, "0.2 eV": 140.0, "0.4 eV": 132.0}, "notes_on_the_results": {"cautions": ["In this cell, the program found no broadening at which the conductivity is level at 300 K.", "Among the checked alloys that were calculated at 100 to 200 µΩ cm, one constant did as well as this method (22%), so a small difference from another such alloy may not be real."]}}, "density_of_states": {"method": "Our sums over the same levels, in r²SCAN without spin, by our plane-wave PAW DFT code, each broadened by exp(−x²/s²) with s = 0.15 eV, and counting both spins.", "known_error": "It wasn't checked against measurements. A measured Sommerfeld coefficient is larger than the bare one, by the electrons' coupling to vibrations and spins.", "at_the_fermi_level_per_ev_and_atom": 0.67}, "run_times": ["r²SCAN ground state and Kubo–Greenwood sums in our DFT code (100 atoms): 277 s on 16 vCPUs (AMD EPYC)."]}